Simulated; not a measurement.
{"formula": "HgGeS", "space_group": "Pmmn", "property": "band gap", "method": {"name": "HSE06, without phonons or spin–orbit coupling, but for the values that name the coupling", "program": "dft", "known_error": "In our tests HSE06 closed several narrow gaps, of up to 0.3 eV, and an optical one of 0.75 eV. A zero can also be false where the real crystal has a lower symmetry."}, "notes": ["The calculation keeps the crystal's symmetry, so it could miss a gap that needs orbitals or charges to order, or atoms to pair."], "values": {"band_gap_eV": 0.0, "band_gap_with_spin_orbit_eV": 0.0}, "structure": {"origin_choice": 2, "cell": {"a": 3.516, "b": 5.369, "c": 7.551}, "sites": [["Hg", "2a", 0.25, 0.25, 0.0412], ["Ge", "2b", 0.25, 0.75, 0.6125], ["S", "2a", 0.25, 0.25, 0.6069]], "relaxed_in": "r²SCAN+rVV10", "starting_structure": "a calculated one from the Alexandria database"}, "ground_state": {"method": "r²SCAN+rVV10", "program": "dft", "energy_above_hull_meV_per_atom": 83, "band_gap_eV": 0.0, "band_gap_with_spin_orbit_eV": 0.0, "magnetic_order": "none"}, "notes_on_the_results": {"notes": ["The valence and conduction bands overlap, by at least 0.35 eV.", "When HSE06 is made self-consistent with spin–orbit coupling, any gap is still under 0.05 eV.", "The remaining notes are on the crystal's structure and ground state.", "The crystal's relaxation began in space group P2_1/m with 6 atoms in the primitive cell, and ended within 0.03 Å of the higher symmetry of space group Pmmn."]}, "run_times": {"this_property": ["HSE06 single point with band energies (6 atoms, 96 k-points, bands at 9 k-points): 14 s on 16 vCPUs (AMD EPYC).", "HSE06+SOC single point with band energies (6 atoms, 96 k-points, bands at 3 k-points): 3.0 min on 16 vCPUs (Intel Xeon).", "Together these used 52 vCPU-minutes."]}}